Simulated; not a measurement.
{"formula": "CePmO2Te", "space_group": "I4mm", "property": "magnetic ground state among collinear orders", "method": {"name": "r²SCAN", "program": "our DFT code", "known_error": "On compounds of Ce, Yb and the actinides in our tests, it told rightly whether a magnet has a net moment or is an antiferromagnet in 29 of 41, and gave moments to 30 of 43 that have no magnetic order. Its competing phases and elements may have used any of our builds. Put on one zero, their energies agreed within 0.13 meV per atom in nine of ten, but about one magnetic run in fifty ended in another state."}, "notes": ["The moments are spins alone, and a site's is that within a sphere whose radius is about 0.4 of its atom's shortest bond.", "Pm is calculated as trivalent, with its 4f electrons held in the core, so their moment and levels are left out. Its PAW file is pslibrary's, regenerated with an added f projector that was set by agreement with VASP.", "r²SCAN leaves the 4f electron of trivalent Ce at the Fermi level, which can make an insulator a metal. A partly filled 4f shell has several states in r²SCAN, and a calculation can end in one that is up to 0.1 eV per atom above the lowest.", "Beside the open 4f shell of trivalent Ce, Eu or Yb, the gap in r²SCAN usually opens at the 4f levels, and was 4 to 8 times too narrow in our tests on five oxides.", "The ground state's values with spin–orbit coupling are our DFT code's without it, plus the changes that VASP finds in r²SCAN, since our DFT code can't add it with our PAW files that hold 4f electrons in the core.", "The moment on Ce is the spin alone, without the orbital moment, which opposes the spin and is usually larger."], "caution": "Some of these results are doubtful; see the notes after them.", "values": {"magnetic_order_without_the_4f_moments_of_Pm": "ferromagnetic", "kind_of_order_is_decided_in_this_method": false, "net_moment_without_the_4f_moments_of_Pm_μB_per_formula_unit": 1.0, "magnetisation_without_the_4f_moments_of_Pm_T": 0.11, "site_moments_without_the_4f_moments_of_Pm_μB": {"Ce": 0.91}, "with_spin_orbit": {"sizes_of_spin_moments_without_the_4f_moments_of_Pm_μB": {"Ce": 0.87}, "net_spin_moment_without_the_4f_moments_of_Pm_μB_per_formula_unit": 0.99}, "without_it_on_the_same_k_points": {"sizes_of_spin_moments_without_the_4f_moments_of_Pm_μB": {"Ce": 0.88}, "net_spin_moment_without_the_4f_moments_of_Pm_μB_per_formula_unit": 1.0}, "list_of_orders_from_another_structure_or_filling": [{"order": "spins opposed in half of the Ce–Ce pairs at 4.05 Å and half at 7.04 Å", "energy_meV_per_magnetic_atom": -58}, {"order": "parallel spins", "energy_meV_per_magnetic_atom": 0}, {"order": "spins opposed in none of the Ce–Ce pairs at 4.05 Å and all at 7.04 Å", "energy_meV_per_magnetic_atom": 0.9}, {"order": "spins opposed in all of the Ce–Ce pairs at 4.05 Å and half at 7.04 Å", "energy_meV_per_magnetic_atom": 7.4}]}, "structure": {"cell": {"a": 4.054, "c": 12.901}, "sites": [["Ce", "2a", 0, 0, 0], ["Pm", "2a", 0, 0, 0.3191], ["O", "4b", 0, 0.5, 0.4087], ["Te", "2a", 0, 0, 0.6623]], "relaxed_in": "r²SCAN", "starting_structure": "a calculated one from the Alexandria database"}, "ground_state": {"method": "r²SCAN", "program": "our DFT code", "energy_above_hull_meV_per_atom": 0}, "notes_on_the_results": {"notes": ["The values with spin–orbit coupling rest on a further run, with no atom moved and the spins started along c. All the others leave it out. That run, and the one without it on the same k-points, are VASP's in r²SCAN, since our DFT code can't add it with our PAW files that hold 4f electrons in the core. VASP's hold them there too. A small change in Ce's spin doesn't show that the coupling matters little.", "By their coarse meshes of k-points, the list's energies can be several meV off.", "The magnetic order is undecided, since an order that lay near or below parallel spins in rougher runs has no final run on this structure. The values are for the lowest that has one.", "This is the lowest state found from five collinear starts. The list's distances and energies, per Ce, are from rougher runs with fewer k-points, on the structure to which parallel spins first relaxed. With the two compared states relaxed and with the full k-points, the best other state lies 2.5 meV per Ce higher. The list leaves out the state without moments, which lies at +481.", "Parallel spins gain 66 meV per Ce by a distortion that changes the crystal's symmetry, to which an opposed order led. Much of that gain may come from another filling of the f orbitals, and not from the atoms' moves.", "A distortion to a lower symmetry strains the crystal by up to 0.3% and shifts atoms by up to 0.03 Å, which is averaged out in the structure that is given. Before that averaging, Ce has 4 O (1 at 2.32, 2 at 2.35 and 1 at 2.37 Å).", "Another order, which lay 0.9 meV per Ce above parallel spins in the rougher runs, has no final run on this state's structure. So their lead may be smaller.", "The list is from before parallel spins gained 66 meV per Ce, so its differences hold much of that gain, and aren't couplings of the spins.", "The ground state's band edges weren't searched for again with spin–orbit coupling, so its gap with that may be too wide."]}}